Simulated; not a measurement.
{"formula": "Sm(IO3)3", "space_group": "P2_1/c", "property": "point defect", "of": {"defect": "N on O's site", "site": ["O", "4e", 0.3627, 0.6641, 0.0466]}, "method": {"name": "r²SCAN supercell at one k-point, searched from several starting structures in PBEsol, corrected for its size, and set against HSE06's band edges", "program": "VASP 6.6.1, with our DFT code for the band edges and the permittivity, and pydefect 0.10.1 for the correction", "known_error": "Twenty-four acceptors' levels were 0.26 eV from measured ones on average, and mostly too deep; formation energies were 0.5 eV off for Schottky and Frenkel pairs, nearly all in halides, and a like calculation of neutral oxygen vacancies was 0.8 eV off."}, "notes": ["The remaining notes are on the crystal's structure and ground state.", "Sm is calculated as trivalent, with its 4f electrons held in the core, so their moment and levels are left out. Its PAW file is pslibrary's, regenerated with an added f projector that was set by agreement with VASP.", "Sm's empty 4f level may really lie below the conduction band, and narrow the gap.", "The gap in r²SCAN is usually too narrow, unless a real 4f level lies inside it.", "The ground state's values with spin–orbit coupling are our DFT code's without it, plus the changes that VASP finds in r²SCAN, since our DFT code can't add it with our PAW files that hold 4f electrons in the core."], "caution": "Some of these results are doubtful; see the notes after them.", "structure": {"cell": {"a": 7.205, "b": 8.596, "c": 13.499, "beta": 99.6}, "sites": [["Sm", "4e", 0.1736, 0.2433, 0.1444], ["I", "4e", 0.1692, 0.7061, 0.112], ["I", "4e", 0.2681, 0.0223, 0.8904], ["I", "4e", 0.3282, 0.544, 0.8578], ["O", "4e", 0.0224, 0.5232, 0.3873], ["O", "4e", 0.0283, 0.1691, 0.4864], ["O", "4e", 0.1478, 0.6919, 0.825], ["O", "4e", 0.1586, 0.5274, 0.1824], ["O", "4e", 0.233, 0.2086, 0.8256], ["O", "4e", 0.3207, 0.0792, 0.0205], ["O", "4e", 0.338, 0.0285, 0.2327], ["O", "4e", 0.3627, 0.6641, 0.0466], ["O", "4e", 0.4745, 0.1727, 0.6354]], "relaxed_in": "r²SCAN", "starting_structure": "a calculated one from the Materials Project"}, "values": {"host_band_gap_eV": 4.99, "stable_charges": null, "transition_levels": [{"charges": "+3/+2", "above_valence_band_eV": 0.3, "below_conduction_band_eV": 4.69}, {"charges": "+2/+1", "above_valence_band_eV": null, "below_conduction_band_eV": null}, {"charges": "+1/0", "above_valence_band_eV": null, "below_conduction_band_eV": null}, {"charges": "0/-1", "above_valence_band_eV": 2.76, "below_conduction_band_eV": 2.23}], "formation_energy_with_fermi_level_at_valence_band_top_eV": {"+3": 1.1, "+2": 1.4, "+1": null, "0": 4.86, "-1": 7.62}, "formation_energy_with_fermi_level_in_mid_gap_eV": 4.86, "growth_for_these_energies": {"chemical_potentials_from_elements_at_0_K_eV": {"N": -1.03, "O": -0.05}, "in_equilibrium_with": ["I₂ gas at 1000 K and 1 bar", "N₂ gas at 1000 K and 1 bar", "solid Sm₃IO₈ (structure by analogy)"]}, "unpaired_electrons": {"+3": 0, "+2": 1, "+1": 0, "0": 1, "-1": 0}, "capture_of_a_carrier": {"charge_before": -1, "captures": "hole", "zero_phonon_line_eV": 2.76, "relaxation_energy_eV": 1.36, "mean_phonon_energy_meV": null, "huang_rhys_factor": null, "classical_barrier_to_nonradiative_capture_eV": null, "emission_peak_if_radiative_eV": 1.4, "emission_width_at_300_K_eV": 0.67}}, "ground_state": {"method": "r²SCAN", "program": "our DFT code", "energy_above_hull_meV_per_atom": 6, "magnetic_order_without_4f_moments": "none"}, "notes_on_the_results": {"notes": ["Charges from +3 to −1 were calculated, in a supercell of 104 atoms whose images lie 11.2 Å apart. There, at one mean-value k-point, away from Γ, VASP relaxed 18 defect structures with PBEsol, and then, with r²SCAN, the best at each charge that the defect held. A relaxation stops, often at its first step in the second functional, once it is predicted to gain under 4 meV more in the first or 8 meV in the second, and that gain is counted. One that runs out of steps may have up to 50 meV left. The size correction (after Kumagai and Oba) uses a static permittivity of 7.9 to 9.7 by axis. Of three sites it is on the one that is lowest at a charge of −1, by 0.11 and 0.43 eV in PBEsol. Its other charges were started only there, and on another site its levels may differ. Of the nine sites that O has, only three were calculated.", "Aligned by the mean electrostatic potential, HSE06's valence-band top lies 0.60 eV below r²SCAN's, and its conduction-band bottom 0.37 eV above r²SCAN's, whose gap is 4.03 eV with the supercell's settings. These values leave out spin–orbit coupling, which narrows the ground state's gap by 0.04 eV. The 4f electrons of Sm are held in the core, so any band edge, level or trapping that they would bring is left out. Unless it is said below, a deep level stays put while those edges move, so its depth changes by that edge's shift.", "At a charge of −1, it has 1 I at 1.84 Å, where O had 1 I at 1.81 Å, and lies 0.3 Å off the site. At a charge of 0, with one unpaired electron and 88% of the atoms' spin on one N and one O, it has 1 O at 1.25 Å, where O had 1 I at 1.81 Å (of which 1 I is now 2.24 Å away), and lies 1.5 Å off the site, and one I atom has moved 1.3 Å off its site. At a charge of +2, with one unpaired electron and 90% of the atoms' spin on one N and one O, it has 1 O at 1.21 Å, where O had 1 I at 1.81 Å (of which 1 I is now 2.28 Å away), and lies 1.7 Å off the site, and one I atom has moved 1.2 Å off its site. At a charge of +3, it has 1 O at 1.16 Å, where O had 1 I at 1.81 Å (of which 1 I is now 2.65 Å away), and lies 0.3 Å off the site, and one O atom has moved 1.5 Å towards the defect's site.", "By these energies the crystal can't form from I₂ and O₂ at 1000 K and 1 bar (−1.06 eV for I and −1.10 eV for O), so the growth that needs the least of those gases is taken, whether or not it is the best. The competing phases have Sm only as trivalent, so a real phase with another valence could raise the defect's least cost.", "At a charge of −1 the defect can capture a hole from the valence-band top, which frees 2.76 eV. The atoms then rearrange, by 16.2 amu^½ Å in mass-weighted distance, and give 1.36 eV to phonons, so the emission peaks at 1.40 eV. Of that relaxation, 0.26 eV is the correction for the cell's size, mostly for the ions' polarisation beyond it. The motion and its forces are only those within the cell. An atom moves by 1.5 Å or more, so that distance is too long if a like site lies nearer. By the forces that set off that motion, the phonons' mean energy is 36 meV, and so the Huang–Rhys factor is 38. That makes the band 0.52 eV wide at half its height in the cold, and 0.67 eV at 300 K. The two states' parabolas cross 0.36 eV up, which is the classical barrier to capture without light. Any error in HSE06's gap passes into these energies. One pair of parabolas doesn't describe so long a move, so the phonons' energy, the Huang–Rhys factor and the barrier can't be trusted. The hole is taken from its band's edge, though by this method it first traps itself in this crystal, by 0.79 eV, which would lower the zero-phonon line by as much. In our tests in GaN, this method's emission peaks were 0.15 to 0.9 eV too low.", "The closed shell at a charge of +1 came out unstable beside a stable open one, from whose structure it wasn't started. So a lower form or spin of it may have been missed, and its energy and levels aren't settled.", "These numbers aren't settled, and are only for information. The charges that came out stable are +3, +2, 0 and −1. With the Fermi level at the valence-band top, the formation energy came out at 4.46 eV at a charge of +1. Counted from the valence-band top, the runs put the level (+2/0) at 1.73 eV.", "The level (+3/+2) lies inside r²SCAN's own valence band, and would leave the gap if it moved with that edge to HSE06's. By this method, the last hole at a charge of +3 is bound hardly more deeply, if at all, than one that traps itself in the perfect crystal, which gains 0.79 eV with its self-interaction avoided. So it may belong or pass to the host, and that charge may not be stable. Its structure at a charge of +1 isn't described here, and may differ by bonds that are broken or made. Only the nearest neighbours are listed, so longer bonds may be left out. HSE06 often makes so wide a gap too narrow, by a few tenths of an eV or, in the widest, by over 2 eV, so levels may lie further from one edge or both than is given, and one just inside the true gap may be missed. The edges' error also passes into the formation energies of charged states, and of those with a shallow or localised carrier.", "The remaining notes are on the crystal's structure and ground state.", "The crystal lies 6 meV per atom above another structure of this formula, one built by analogy with a form of PrI₃O₉, in space group P2_1/c too but with its atoms arranged differently."]}, "run_times": {"this_property": ["Our DFT code, r²SCAN single point (52 atoms, 18 k-points): 10 s on 16 vCPUs (AMD EPYC).", "Our DFT code, HSE06 single point with band energies (52 atoms, 8 k-points, bands at 1 k-point): 6.9 min on 32 vCPUs (Intel Xeon).", "Our DFT code, r²SCAN single point with band energies (52 atoms, 24 k-points, bands at 4 k-points): 12 s on 16 vCPUs (AMD EPYC).", "Our DFT code, r²SCAN DFPT Γ-point phonons, permittivity and Born charges with their ground state (52 atoms, 18 k-points): 83 min on 16 vCPUs (AMD EPYC).", "pydefect, finite-size charge corrections, 27 runs: 1 to 3 s each on 4 vCPUs, summing to 57 s.", "Its runs, timed or not, include those on the perfect crystal, and any on an element, but not those behind its hull of competing phases."]}}